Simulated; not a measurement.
{"formula": "EuTiO3", "space_group": "Pm-3m", "property": "the elastic constants, and the bulk, shear and Young's moduli", "method": {"name": "small strains, starting from the crystal as relaxed in rev-vdW-DF2", "program": "VASP 6.6.1", "run_in": "rev-vdW-DF2", "as_run": ["VASP strained the relaxed crystal, in rev-vdW-DF2."], "in_general": "The cell is strained slightly along each independent direction, its atoms are relaxed, and the elastic constants are read from the stresses, in the ground state's own method and magnetic order. The moduli are Hill's means for a dense polycrystal at 0 K. They say how a perfect crystal gives at first, and nothing of when it yields or breaks. Our DFT code, VASP or ABINIT gives the forces and stresses, and our own scripts fit the constants to them. Outside our DFT code they also relax the atoms, and they correct VASP's stress for its cutoff.", "caveats": ["The ground state's runs didn't search the filling of the open d or f shell, so a state of lower energy, perhaps with a gap, may have been missed."]}, "notes": ["VASP strained the relaxed crystal, in rev-vdW-DF2."], "values": {"bulk_modulus_in_GPa": 187, "shear_modulus_in_GPa": 106, "Young's_modulus_in_GPa": 267}, "structure": {"cell": {"a": 3.901}, "sites": [["Eu", "1a", 0, 0, 0], ["Ti", "1b", 0.5, 0.5, 0.5], ["O", "3c", 0, 0.5, 0.5]], "relaxed_in": "rev-vdW-DF2", "starting_structure": "a measured one from the Crystallography Open Database"}, "notes_on_the_results": {"notes": ["Elastic constants in GPa (atoms relaxed under strains of about 2%): C₁₁ = 351, C₁₂ = 105, C₄₄ = 95.6.", "A polycrystal, by Hill's mean: bulk modulus 187 GPa, shear modulus 106 GPa, Young's modulus 267 GPa, Poisson's ratio 0.26."]}, "run_times": {"this_calculation": ["The learned potential PET-OMat, finite-difference Hessian to precondition DFT's relaxation, 3 runs (10 atoms): 1 s each on 4 vCPUs (Intel Xeon), summing to 3 s.", "VASP, rev-vdW-DF2 relaxation in a fixed cell for the elastic constants, 3 runs (10 atoms, 11×11×11 k-mesh, spin-polarised, 1 step): 3.4 to 15 min each on 16 vCPUs (Intel Xeon), summing to 31 min.", "Together these used 8.4 vCPU-hours."]}}